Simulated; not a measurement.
{"formula": "Bi6WO12", "space_group": "R-3", "property": "Raman spectrum", "method": {"name": "harmonic modes at Γ, from force constants by displacements in r²SCAN+rVV10, and Born charges and Raman tensors by perturbation theory in r²SCAN, with Placzek's formula for a powder's areas at 532 nm and 300 K, off resonance", "program": "The DFT code, with our own scripts for the modes, their symmetries and their areas", "known_error": "In our tests on 40 insulators, half of 110 measured Raman lines were met within 1.4%, and nine in ten within 7%; the line of largest area was the one that is measured strongest in 8 of 10 crystals (whose spectra we took from memory), and no efficiency was set against a measured one."}, "notes": ["Strongest means of largest area. Widths aren't calculated, and a narrow line may stand taller.", "Only a few kinds of bond are examined in naming a mode's motion, so it may also stretch others.", "The vibrations are calculated without spin–orbit coupling, which can shift them with such heavy atoms.", "The remaining notes are on the crystal's structure and ground state.", "Without spin–orbit coupling, a wide gap in r²SCAN+rVV10 of an oxide of Bi is typically within about 10% of the measured edge of absorption.", "With spin–orbit coupling a gap in r²SCAN+rVV10 is usually too narrow, so it needn't be nearer the real one than the gap without."], "caution": "Some of these results are doubtful; see the notes after them.", "structure": {"cell": {"a": 10.357, "c": 9.315}, "sites": [["Bi", "18f", 0.0474, 0.2407, 0.6582], ["W", "3a", 0, 0, 0], ["O", "18f", 0.0423, 0.1704, 0.8835], ["O", "18f", 0.0398, 0.2012, 0.3869]], "relaxed_in": "r²SCAN+rVV10", "starting_structure": "a calculated one from the Alexandria database"}, "values": {"lines_allowed_by_symmetry": 18, "strongest_line_cm-1": 146, "strongest_line_percent_of_area": 21, "strongest_line_efficiency_1e-9_per_cm_per_sr": 1200, "total_efficiency_1e-9_per_cm_per_sr": 6000, "lines": [{"frequency_cm-1": 71, "symmetry": "Ag", "area_percent_of_strongest": 4, "kinetic_energy_and_motion": "Bi 97%"}, {"frequency_cm-1": 72, "symmetry": "Eg", "area_percent_of_strongest": 36, "kinetic_energy_and_motion": "Bi 95%"}, {"frequency_cm-1": 96, "symmetry": "Ag", "area_percent_of_strongest": 88, "kinetic_energy_and_motion": "Bi 96%"}, {"frequency_cm-1": 98, "symmetry": "Eg", "area_percent_of_strongest": 21, "kinetic_energy_and_motion": "Bi 95%"}, {"frequency_cm-1": 142, "symmetry": "Eg", "area_percent_of_strongest": 44, "kinetic_energy_and_motion": "Bi 83%, O 17%"}, {"frequency_cm-1": 146, "symmetry": "Ag", "area_percent_of_strongest": 100, "kinetic_energy_and_motion": "Bi 73%, O 27%"}, {"frequency_cm-1": 162, "symmetry": "Ag", "area_percent_of_strongest": 33, "kinetic_energy_and_motion": "O 73%, Bi 27%; turns WO₆ groups"}, {"frequency_cm-1": 202, "symmetry": "Eg", "area_percent_of_strongest": 3, "kinetic_energy_and_motion": "O 93%; stretches Bi–O"}, {"frequency_cm-1": 226, "symmetry": "Eg", "area_percent_of_strongest": "<1", "kinetic_energy_and_motion": "O 92%; turns WO₆ groups"}, {"frequency_cm-1": 277, "symmetry": "Eg", "area_percent_of_strongest": 9, "kinetic_energy_and_motion": "O 90%; stretches Bi–O"}, {"frequency_cm-1": 309, "symmetry": "Ag", "area_percent_of_strongest": 5, "kinetic_energy_and_motion": "O 97%; stretches Bi–O"}, {"frequency_cm-1": 348, "symmetry": "Ag", "area_percent_of_strongest": 15, "kinetic_energy_and_motion": "O 99%"}, {"frequency_cm-1": 376, "symmetry": "Eg", "area_percent_of_strongest": 40, "kinetic_energy_and_motion": "O 100%; bends WO₆ groups"}, {"frequency_cm-1": 402, "symmetry": "Ag", "area_percent_of_strongest": 61, "kinetic_energy_and_motion": "O 100%; bends WO₆ groups"}, {"frequency_cm-1": 486, "symmetry": "Ag", "area_percent_of_strongest": "<1", "kinetic_energy_and_motion": "O 98%; stretches Bi–O"}, {"frequency_cm-1": 534, "symmetry": "Eg", "area_percent_of_strongest": 2, "kinetic_energy_and_motion": "O 99%; stretches Bi–O"}, {"frequency_cm-1": 615, "symmetry": "Eg", "area_percent_of_strongest": "<1", "kinetic_energy_and_motion": "O 99%; stretches Bi–O"}, {"frequency_cm-1": 814, "symmetry": "Ag", "area_percent_of_strongest": 21, "kinetic_energy_and_motion": "O 100%; stretches W–O symmetrically"}], "optical_modes_by_where_symmetry_allows_them": {"Raman": "9Ag + 9Eg", "infrared": "9Au + 9Eu"}, "mean_electronic_permittivity": 6.19}, "ground_state": {"method": "r²SCAN+rVV10", "program": "dft", "energy_above_hull_meV_per_atom": 16, "magnetic_order": "none"}, "notes_on_the_results": {"notes": ["The line at 96 cm⁻¹ is 88% as strong as the strongest, so a small error could make them change places.", "In the vibration at 146 cm⁻¹, with the largest move of an atom taken as 0.1 Å, the first-order changes of length include 0.00 to +0.05 Å for Bi–O (2.16 to 2.56 Å long, and changing most at 2.56).", "For the three strongest lines, the sites with at least 15% of the kinetic energy are: Bi (73%) and O1 (25%) in the Ag line at 146 cm⁻¹; Bi (96%) in the Ag line at 96 cm⁻¹; O1 (95%) in the Ag line at 402 cm⁻¹. An element's sites are numbered in the structure's order.", "With a least direct gap of only 2.90 eV in r²SCAN+rVV10, the Raman strengths are rough, and in our test a gap of 1.2 eV gave ZnO the wrong strongest line. They grow fast as a gap narrows, so any error in the gap shows in them, and a laser of 2.33 eV that is near the real gap, or above it, gives other strengths, by resonance.", "A separate calculation of its harmonic spectrum, by frozen waves, found no imaginary mode at its own wavevectors."]}, "run_times": {"this_property": ["r²SCAN+rVV10 finite-difference Γ-point phonons with their ground state (19 atoms, 4×4×4 k-mesh): 2.7 min on 16 vCPUs (Intel Xeon 6975P-C).", "r²SCAN DFPT permittivity and Born charges with their ground state (19 atoms, 4×4×4 k-mesh, further k-points of its own for the field's response): 32 s on 16 vCPUs (AMD EPYC).", "r²SCAN DFPT Raman tensors and χ⁽²⁾ with their ground state (19 atoms, 4×4×4 k-mesh, further k-points of its own for the field's response): 2.9 min on 16 vCPUs (AMD EPYC).", "Together these used 98 vCPU-minutes."]}}